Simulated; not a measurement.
{"material": "amorphous SiO₂/largely crystalline HfO₂ with an oxide layer of 75% Nb and 25% Th", "family": "dipole layers between amorphous silica and largely crystalline hafnia", "design": {"dopant": "Nb", "codopant": "Th", "share": 25}, "added_cations_1e14_per_cm2": {"Nb": 5.44, "Th": 1.81}, "method": "Learned potentials made this structure. NEP89 quenched the two films, and PET-MAD relaxed them, and then, with every mass set to 25 u, melted the middle of the stack at 5000 K, held it at 3200 K for 4.5 ps, cooled it to 1400 K in 9 ps and then to 100 K, and relaxed it. r²SCAN at 500 eV (PAW, Γ point, dipole correction) then relaxed it for up to 12 steps, towards 0.12 eV/Å. Atoms tagged 0 stayed where the potentials put them, and those tagged 2 moved as one body. The undoped stacks' and crystalline oxides' values were calculated beforehand in the DFT code, with the same PAW files. A threshold shift is the vacuum step of a blank, which is the same stack with a layer of HfO₂, less this stack's.", "check_against_measurements": "This method missed its check: for six elements, differences between mean shifts were 0.32 V off, where 0.25 was allowed and predicting no change gives 0.44. That supports a large change's direction, and not its size. The other quantities are unchecked. No measured shift was compared for Nb. No measured shift was compared for Th.", "limits": "There is no silicon channel, gate metal or fixed charge, and the layer was put at the interface by hand. The potentials have no explicit long-range electrostatics. PET-MAD's energies favour large dipoles more than r²SCAN's do, so it probably exaggerates differences between layers. The slab's free faces can set its gap. The melt's height is fixed by an assumed volume for each oxide, which the added thickness mostly repeats.", "note": "This is one small glass. Its step scatters from glass to glass by 0.6 to 1.2 V, depending on the layer, so only the mean of many is a prediction. A state's shares are as the DFT code divides it among the atoms, and another division would give other shares.", "zero_of_the_shifts": "The blank only adds HfO₂ to HfO₂, which should shift nothing, yet its vacuum step lies 0.26 ± 0.05 V from that of the stack with no layer, for an unknown cause. So the zero of these shifts is unsure by about that much, and those from the blank were mostly more negative than the measured ones. This layer's mean shift is negative from the blank and positive from the stack with no layer, so the calculation doesn't show which way it moves a threshold.", "threshold_shift_of_all_cells_V": {"mean": -0.131, "standard_error": 0.058, "cells": 126, "mean_from_the_stack_with_no_layer": 0.15}, "r2SCAN": {"vacuum_step_hafnia_less_silica_eV": -1.794, "slab_gap_eV": 4.014, "highest_filled_state_shares": {"O": 0.95, "Si": 0.01, "Hf": 0.02, "Nb": 0.02, "Th": 0.01}, "lowest_empty_state_shares": {"O": 0.31, "Si": 0.02, "Hf": 0.01, "Nb": 0.64, "Th": 0.02}, "threshold_shift_V": 0.017, "largest_force_left_eV_per_angstrom": 0.103, "dopants": {"Nb": {"effective_coordination_number": 4.08, "oxygen_bond_angstrom": 1.883, "share_of_its_oxygens_on_Si": 0.25, "share_of_its_oxygens_on_Hf": 0.46}, "Th": {"effective_coordination_number": 6.47, "oxygen_bond_angstrom": 2.362, "share_of_its_oxygens_on_Si": 0.42, "share_of_its_oxygens_on_Hf": 0.08}}, "Si_O_Si_bridges": 39, "oxygens_on_one_Si": 18, "O_O_bonds": 0}, "structure_from_the_learned_potentials": {"cell_angstrom": [10.5, 10.5, 30.0], "elements": "O O Si O Si Si Si O O O O Si O O O O O O O Si O Si O Si O Si Si O O Si O Si O O O O O Si O O Si O Si Si O O Si O O O O Si Si O O O Si O Si O O O O O O O O Si O Si Si O O O O O Hf O O Hf Hf Hf O O Hf O O O O O Hf O O Hf Hf Hf Hf O O O O O Hf O Hf O O O Hf O O O O O O O Hf Hf Hf Hf Hf O Hf Hf O O O O O O Hf O O Hf O O O Hf O O Hf O O O O O O O Nb Th Nb O Nb O O O O Nb O O O Th Nb O O O O O Nb O O", "tags": "101011100100100101101010100100100100001110111010000001001110011101100010112121111111211222211212121111211221211222221111112121111111211112211111111111111111111111111111111", "positions_angstrom": [[3.45, 1.185, 9.823], [4.858, 1.587, 7.538], [4.885, 6.724, 9.422], [4.294, 5.002, 6.616], [1.573, 2.964, 12.57], [3.11, 0.868, 14.518], [2.651, 4.385, 17.444], [9.667, 4.363, 6.021], [8.791, 8.791, 8.164], [10.21, 5.388, 11.959], [9.619, 6.216, 7.684], [8.195, 3.984, 6.642], [3.97, 5.725, 10.303], [8.882, 0.385, 5.07], [7.023, 5.058, 6.286], [1.072, 2.108, 11.246], [2.601, 3.229, 5.805], [3.538, 4.392, 16.081], [9.32, 3.028, 10.513], [2.325, 1.642, 5.906], [2.033, 9.953, 18.306], [7.65, 1.052, 5.915], [5.598, 10.392, 10.545], [9.894, 7.629, 8.421], [5.121, 7.775, 14.749], [5.708, 5.776, 6.873], [1.197, 8.036, 6.145], [5.009, 5.115, 12.586], [0.794, 8.129, 7.742], [0.125, 5.529, 6.59], [5.763, 7.723, 10.35], [8.999, 10.402, 8.17], [2.305, 1.253, 7.509], [9.585, 5.52, 14.611], [0.942, 1.291, 5.163], [7.701, 0.554, 7.467], [5.988, 5.991, 8.461], [3.509, 1.893, 8.416], [7.951, 9.346, 10.716], [6.213, 8.788, 12.61], [3.56, 5.472, 11.879], [0.524, 9.231, 5.292], [6.381, 9.072, 11.019], [4.271, 0.651, 11.095], [3.31, 3.126, 18.328], [8.339, 3.732, 8.238], [9.58, 4.576, 13.254], [3.242, 3.494, 8.425], [4.696, 9.592, 6.982], [5.389, 7.23, 6.212], [7.774, 2.646, 5.863], [4.857, 0.524, 6.28], [4.173, 8.086, 6.889], [8.219, 5.418, 10.211], [3.883, 7.493, 8.383], [3.593, 0.827, 5.297], [8.096, 3.844, 9.838], [10.1, 9.396, 15.88], [9.252, 6.309, 11.053], [1.544, 5.079, 7.25], [6.196, 0.616, 5.382], [0.784, 9.283, 11.343], [5.603, 3.105, 14.345], [10.008, 7.321, 10.018], [0.556, 6.672, 5.524], [9.583, 0.635, 9.528], [2.98, 6.913, 12.394], [10.387, 0.167, 5.65], [2.803, 8.039, 6.029], [2.924, 4.26, 7.02], [10.062, 1.624, 10.76], [10.269, 0.291, 7.26], [5.072, 2.701, 21.353], [8.506, 1.118, 22.11], [6.075, 4.504, 23.107], [5.121, 6.369, 21.478], [1.801, 6.251, 24.084], [7.856, 6.14, 20.63], [0.336, 1.127, 16.892], [1.751, 5.964, 20.34], [4.577, 6.326, 19.262], [2.148, 8.714, 12.632], [2.766, 2.778, 22.306], [8.522, 8.131, 22.022], [9.486, 1.002, 23.861], [7.421, 2.744, 20.345], [7.3, 10.071, 20.488], [6.074, 1.004, 23.114], [8.272, 2.752, 24.208], [3.13, 8.002, 24.045], [6.963, 6.257, 22.488], [5.182, 8.234, 18.733], [2.494, 4.24, 12.104], [1.801, 9.748, 24.087], [4.073, 8.023, 22.231], [6.964, 2.753, 22.489], [8.907, 0.962, 20.106], [8.27, 6.246, 24.204], [6.054, 3.056, 17.271], [8.821, 9.495, 13.623], [0.553, 7.628, 20.05], [2.486, 9.648, 22.181], [9.488, 4.503, 23.848], [0.368, 7.988, 13.459], [3.243, 1.135, 18.342], [3.126, 1.0, 24.034], [0.049, 2.744, 23.145], [4.947, 6.252, 17.2], [6.964, 9.754, 22.492], [8.47, 4.296, 22.121], [2.573, 6.222, 22.252], [8.269, 9.748, 24.214], [0.048, 6.25, 23.148], [0.048, 9.748, 23.157], [6.073, 8.004, 23.115], [0.761, 4.497, 24.921], [4.049, 4.434, 22.24], [3.946, 1.011, 22.139], [6.554, 9.688, 18.596], [9.052, 4.321, 20.086], [9.99, 5.161, 16.739], [0.335, 4.725, 20.749], [9.486, 8.002, 23.857], [9.018, 7.623, 19.964], [3.128, 4.504, 24.033], [8.088, 8.431, 18.5], [0.093, 7.016, 16.377], [4.638, 0.491, 14.303], [7.816, 7.755, 15.026], [3.115, 7.776, 20.316], [1.427, 9.902, 16.344], [5.134, 0.923, 18.775], [0.76, 1.002, 24.93], [5.734, 2.958, 19.272], [0.205, 3.396, 13.396], [6.632, 5.376, 15.362], [7.99, 0.77, 18.258], [1.8, 2.749, 24.082], [0.759, 7.997, 24.929], [4.966, 9.747, 21.692], [1.697, 9.443, 20.234], [7.974, 4.268, 12.964], [3.44, 4.826, 20.388], [10.312, 10.103, 20.18], [2.908, 0.983, 16.197], [7.101, 1.404, 12.83], [3.409, 10.084, 11.925], [1.116, 4.147, 17.06], [9.692, 7.846, 14.93], [6.627, 6.531, 13.428], [9.465, 9.334, 11.927], [2.855, 0.779, 20.301], [4.702, 7.986, 16.52], [4.697, 2.03, 11.867], [5.892, 4.866, 19.298], [6.751, 3.31, 10.56], [2.097, 10.038, 14.335], [5.448, 4.108, 15.871], [8.502, 7.26, 12.133], [9.391, 5.714, 18.616], [8.152, 1.048, 15.522], [6.684, 10.142, 14.458], [9.084, 1.702, 16.92], [2.934, 8.432, 16.428], [2.442, 2.063, 13.641], [9.718, 2.578, 19.252], [2.642, 5.774, 18.352], [8.836, 3.516, 16.654], [6.282, 2.909, 12.437], [9.569, 0.735, 12.015], [5.907, 9.569, 16.63]]}, "structure_after_r2SCAN": {"cell_angstrom": [10.5, 10.5, 30.0], "elements": "O O Si O Si Si Si O O O O Si O O O O O O O Si O Si O Si O Si Si O O Si O Si O O O O O Si O O Si O Si Si O O Si O O O O Si Si O O O Si O Si O O O O O O O O Si O Si Si O O O O O Hf O O Hf Hf Hf O O Hf O O O O O Hf O O Hf Hf Hf Hf O O O O O Hf O Hf O O O Hf O O O O O O O Hf Hf Hf Hf Hf O Hf Hf O O O O O O Hf O O Hf O O O Hf O O Hf O O O O O O O Nb Th Nb O Nb O O O O Nb O O O Th Nb O O O O O Nb O O", "tags": "101011100100100101101010100100100100001110111010000001001110011101100010112121111111211222211212121111211221211222221111112121111111211112211111111111111111111111111111111", "positions_angstrom": [[3.384, 1.198, 9.826], [4.858, 1.587, 7.538], [4.849, 6.681, 9.418], [4.294, 5.002, 6.616], [1.546, 2.964, 12.599], [3.031, 0.877, 14.573], [2.432, 4.308, 17.419], [9.667, 4.363, 6.021], [8.791, 8.791, 8.164], [10.18, 5.427, 11.999], [9.619, 6.216, 7.684], [8.195, 3.984, 6.642], [3.92, 5.665, 10.259], [8.882, 0.385, 5.07], [7.023, 5.058, 6.286], [1.074, 2.082, 11.28], [2.601, 3.229, 5.805], [3.369, 4.295, 16.095], [9.385, 3.07, 10.432], [2.325, 1.642, 5.906], [1.781, 9.822, 18.29], [7.65, 1.052, 5.915], [5.42, 10.313, 10.566], [9.894, 7.629, 8.421], [4.914, 7.578, 14.705], [5.708, 5.776, 6.873], [1.197, 8.036, 6.145], [4.994, 5.053, 12.527], [0.794, 8.129, 7.742], [0.125, 5.529, 6.59], [5.681, 7.638, 10.431], [8.999, 10.402, 8.17], [2.305, 1.253, 7.509], [9.503, 5.495, 14.64], [0.942, 1.291, 5.163], [7.701, 0.554, 7.467], [5.988, 5.991, 8.461], [3.509, 1.893, 8.416], [7.787, 9.362, 10.636], [6.185, 8.788, 12.645], [3.54, 5.433, 11.844], [0.524, 9.231, 5.292], [6.254, 9.033, 11.04], [4.129, 0.618, 11.122], [3.06, 3.059, 18.346], [8.339, 3.732, 8.238], [9.542, 4.577, 13.26], [3.242, 3.494, 8.425], [4.696, 9.592, 6.982], [5.389, 7.23, 6.212], [7.774, 2.646, 5.863], [4.857, 0.524, 6.28], [4.173, 8.086, 6.889], [8.201, 5.427, 10.248], [3.883, 7.493, 8.383], [3.593, 0.827, 5.297], [8.097, 3.856, 9.842], [9.925, 9.353, 15.996], [9.237, 6.347, 11.068], [1.544, 5.079, 7.25], [6.196, 0.616, 5.382], [0.58, 9.062, 11.594], [5.529, 3.182, 14.361], [10.009, 7.301, 10.001], [0.556, 6.672, 5.524], [9.614, 0.556, 9.582], [2.976, 6.872, 12.37], [10.387, 0.167, 5.65], [2.803, 8.039, 6.029], [2.924, 4.26, 7.02], [10.066, 1.662, 10.751], [10.269, 0.291, 7.26], [4.697, 2.576, 21.372], [8.133, 0.989, 22.133], [5.696, 4.374, 23.117], [4.749, 6.242, 21.5], [1.421, 6.12, 24.094], [7.459, 5.955, 20.649], [0.213, 1.091, 16.973], [1.41, 5.869, 20.331], [4.258, 6.249, 19.264], [2.095, 8.621, 12.761], [2.376, 2.646, 22.319], [8.144, 7.975, 22.012], [9.106, 0.872, 23.871], [7.056, 2.609, 20.364], [6.899, 10.014, 20.511], [5.694, 0.873, 23.124], [7.892, 2.621, 24.218], [2.751, 7.872, 24.055], [6.584, 6.126, 22.498], [4.852, 8.148, 18.712], [2.466, 4.224, 12.108], [1.421, 9.617, 24.097], [3.695, 7.895, 22.25], [6.585, 2.623, 22.499], [8.538, 0.825, 20.133], [7.89, 6.116, 24.214], [5.873, 3.027, 17.306], [8.899, 9.463, 13.614], [0.205, 7.543, 20.084], [2.107, 9.516, 22.189], [9.108, 4.372, 23.859], [0.678, 7.816, 14.016], [2.891, 1.062, 18.363], [2.747, 0.87, 24.045], [-0.33, 2.614, 23.155], [4.773, 6.119, 17.21], [6.584, 9.624, 22.502], [8.11, 4.147, 22.133], [2.182, 6.104, 22.26], [7.89, 9.618, 24.224], [-0.331, 6.119, 23.158], [-0.332, 9.618, 23.167], [5.694, 7.874, 23.126], [0.381, 4.367, 24.931], [3.67, 4.302, 22.239], [3.578, 0.889, 22.158], [6.216, 9.608, 18.606], [8.687, 4.17, 20.106], [9.715, 5.056, 16.748], [-0.032, 4.64, 20.737], [9.106, 7.872, 23.867], [8.677, 7.367, 19.933], [2.749, 4.374, 24.043], [7.725, 8.304, 18.601], [-0.346, 6.976, 16.63], [4.56, 0.494, 14.379], [7.682, 7.802, 14.933], [2.786, 7.648, 20.318], [1.281, 9.831, 16.296], [4.796, 0.822, 18.732], [0.381, 0.872, 24.94], [5.374, 2.851, 19.259], [0.17, 3.406, 13.4], [6.568, 5.378, 15.448], [7.732, 0.591, 18.255], [1.42, 2.619, 24.092], [0.38, 7.866, 24.939], [4.588, 9.618, 21.715], [1.373, 9.339, 20.212], [7.944, 4.263, 12.98], [3.058, 4.712, 20.404], [10.05, 10.111, 20.214], [2.754, 0.955, 16.236], [7.027, 1.397, 12.914], [3.227, 10.079, 11.945], [0.883, 4.106, 17.04], [9.617, 7.786, 15.028], [6.602, 6.476, 13.446], [9.28, 9.497, 11.866], [2.53, 0.673, 20.319], [4.518, 7.854, 16.47], [4.639, 1.981, 11.886], [5.509, 4.74, 19.366], [6.786, 3.267, 10.597], [2.026, 10.065, 14.344], [5.318, 4.139, 15.924], [8.5, 7.312, 12.143], [9.009, 5.561, 18.645], [8.079, 0.935, 15.606], [6.622, 10.122, 14.512], [8.944, 1.62, 17.044], [2.76, 8.34, 16.404], [2.399, 2.086, 13.692], [9.326, 2.449, 19.195], [2.402, 5.698, 18.333], [8.624, 3.398, 16.625], [6.202, 2.891, 12.46], [9.463, 0.877, 12.024], [5.732, 9.407, 16.6]]}, "run_times": ["melt and quench of 2 cells with the learned potential PET-MAD, 64 runs (171 atoms): 2,318 to 5,538 s each on 4 vCPUs (AMD EPYC, Intel Xeon).", "r²SCAN relaxation, 128 runs (171 atoms): 137 to 704 s each on 16 vCPUs (AMD EPYC, Intel Xeon).", "HSE06 single point, 4 runs (171 atoms): 494 to 1,164 s each on 16 vCPUs (AMD EPYC, Intel Xeon)."]}